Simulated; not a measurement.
{"series": "O between the atoms in cubic BN, at each charge, as a scatterer of heat", "what_changes": "the charge", "about": "These values are gathered from the members' own records, and the series may have further members that aren't given here. A pair of members is compared in the methods that have both. The methods disagree on it if two put it in opposite orders, each by more than any stated margin, and it's otherwise too close to tell if one is within that margin. Signs are counted likewise. A percentage is null where the mean size is within the margin. Agreement between methods doesn't show that they're right.", "quantities": [{"quantity": "the thermal resistivity that 1e20 defects per cm³ add at 300 K, in m K/kW", "methods_and_checks": ["Each value is from VASP's force constants in that method, our T-matrix for one defect, and phono3py's Boltzmann equation, with our own sum over the three lowest branches. HSE06 and PBEsol take part of their force constants from r²SCAN, so the three aren't independent. Scattering by free carriers is left out, and for dopants that give them the measured added resistivity is typically four times r²SCAN's. For other impurities r²SCAN's is typically off by a factor of 1.6, either way. Both missed our pass mark of 1.5. Defects nearly always lower the conductivity, so the tally of signs says little here."], "members": [{"member": "a charge of +1", "r²SCAN": 1.14, "HSE06": 1.05, "PBEsol": 1.16}, {"member": "a charge of 0", "r²SCAN": 1.3, "HSE06": 1.18, "PBEsol": 1.33}, {"member": "a charge of −2", "r²SCAN": 2.48, "HSE06": 2.2, "PBEsol": 2.33}], "agreement": {"all methods": {"on_each_member's_sign": {"agree": 3, "disagree": 0}, "on_each_pair's_order": {"agree": 3, "disagree": 0}}, "HSE06 against r²SCAN": {"on_each_member's_sign": {"agree": 3, "disagree": 0}, "on_each_pair's_order": {"agree": 3, "disagree": 0}, "mean_difference": -0.163, "mean_absolute_difference_as_percent_of_the_mean_size": 10.0, "mean_absolute_difference_in_changes_between_members_as_percent_of_their_mean_size": 14.2}, "PBEsol against r²SCAN": {"on_each_member's_sign": {"agree": 3, "disagree": 0}, "on_each_pair's_order": {"agree": 3, "disagree": 0}, "mean_difference": -0.0333, "mean_absolute_difference_as_percent_of_the_mean_size": 4.1, "mean_absolute_difference_in_changes_between_members_as_percent_of_their_mean_size": 13.4}}}, {"quantity": "the fall in the conductivity, as a mean over directions, at 300 K with 1e20 defects per cm³, in per cent", "methods_and_checks": ["Each value is from VASP's force constants in that method, our T-matrix for one defect, and phono3py's Boltzmann equation, with our own sum over the three lowest branches. HSE06 and PBEsol take part of their force constants from r²SCAN, so the three aren't independent. Scattering by free carriers is left out, and for dopants that give them the measured added resistivity is typically four times r²SCAN's. For other impurities r²SCAN's is typically off by a factor of 1.6, either way. Both missed our pass mark of 1.5. Defects nearly always lower the conductivity, so the tally of signs says little here."], "members": [{"member": "a charge of +1", "r²SCAN": 47.4, "HSE06": 48.0, "PBEsol": 49.4}, {"member": "a charge of 0", "r²SCAN": 50.6, "HSE06": 50.9, "PBEsol": 52.9}, {"member": "a charge of −2", "r²SCAN": 66.1, "HSE06": 65.9, "PBEsol": 66.3}], "agreement": {"margin": 1.0, "all methods": {"on_each_member's_sign": {"agree": 3, "disagree": 0}, "on_each_pair's_order": {"agree": 3, "disagree": 0}}, "HSE06 against r²SCAN": {"on_each_member's_sign": {"agree": 3, "disagree": 0}, "on_each_pair's_order": {"agree": 3, "disagree": 0}, "mean_difference": 0.233, "mean_absolute_difference_as_percent_of_the_mean_size": 0.7, "mean_absolute_difference_in_changes_between_members_as_percent_of_their_mean_size": 4.3}, "PBEsol against r²SCAN": {"on_each_member's_sign": {"agree": 3, "disagree": 0}, "on_each_pair's_order": {"agree": 3, "disagree": 0}, "mean_difference": 1.5, "mean_absolute_difference_as_percent_of_the_mean_size": 2.7, "mean_absolute_difference_in_changes_between_members_as_percent_of_their_mean_size": 11.2}}}]}